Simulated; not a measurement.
{"formula": "KN3", "space_group": "I4/mcm", "property": "lattice thermal conductivity", "of": {"temperature_K": 600}, "method": {"name": "the phonons' Boltzmann equation with three-phonon, four-phonon and isotope scattering, and wave-like tunnelling between branches, on forces from r²SCAN", "program": "The DFT code, phono3py 4.13 and FourPhonon 1.3, with our own scripts for the force constants", "known_error": "In our tests near 300 K, some in PBEsol, crystals that were too anharmonic for this method or had imaginary modes came out at 0.3 to 4 times the measured value."}, "notes": ["An element's sites are numbered in the order in which the structure lists them.", "Wavevectors q are in the reciprocal axes of the conventional cell.", "The remaining notes are on the crystal's structure and ground state.", "r²SCAN makes azides too stable beside N₂. So an azide can seem stable though the real one would release energy by giving off N₂.", "The gap in r²SCAN is typically 20 to 30% too narrow, by our tests."], "caution": "Some of these results are doubtful; see the notes after them.", "values": {"conductivity_W_per_m_K": null}, "structure": {"cell": {"a": 6.101, "c": 7.018}, "sites": [["K", "4a", 0, 0, 0.25], ["N", "4d", 0, 0.5, 0], ["N", "8h", 0.1363, 0.6363, 0]], "relaxed_in": "r²SCAN", "starting_structure": "a measured one from the Crystallography Open Database"}, "ground_state": {"method": "r²SCAN", "program": "dft", "energy_above_hull_meV_per_atom": 0, "magnetic_order": "none"}, "notes_on_the_results": {"notes": ["The conductivity isn't settled, since the calculation gives its phonons a mean width of 51.6% of their frequencies, counting none as over 100%, which is too wide for the method, whose limit is 8%. That width may be the method's error, since the crystal has stiff bonds, with phonons up to 2161 cm⁻¹, and where such bonds swing, as in a molecular ion, this method can overstate four-phonon scattering. Without four-phonon scattering, whose calculated rates are unsure once they are so high, the mean width would be 7.0%. The fitted force constants give no imaginary phonon.", "The solution itself came to 1.35 W/(m K), as a mean over directions. That and the figures below may be far off, and count as no values. In our tests, crystals that were too anharmonic mostly came out at 0.4 to 0.9 times their measured conductivities, but CuI at 4 times. The force constants were fitted to the forces in 90 randomly displaced supercells, with Born charges found by perturbation theory with r²SCAN.", "By direction, the solution came to 1.84 W/(m K) in the plane of a and b, and 0.35 along c.", "The heat capacity is 2.15 MJ/(m³ K). In displacements as large as classical thermal motion's, the cubic forces are 27% of the harmonic ones. The strongest bonds set that figure, which says little of a loosely held atom. Over all the modes, most of which carry little heat, the phonons' widths are on average 51.6% of their frequencies, and would be 7.0% without four-phonon scattering. Four-phonon collisions make 47% of the scattering of those that carry the heat.", "Half of the heat is carried by phonons below 58 cm⁻¹, and nine tenths below 115, in a spectrum that reaches 2161 and whose widest gap runs from 1371 to 2102. Half is carried by free paths of over 2.5 nm, in modes that hold 0.97% of the heat capacity. Half is carried by phonons that are faster than 2.6 km/s, and half by those that live longer than 0.81 ps. These medians follow whichever modes still carry the heat, so more scattering can raise them. Those figures are of the mean over directions. In the worst one, half of the heat is carried by modes that hold 0.46% of the heat capacity, and the carriers' velocities have a median component that way of 1.8 km/s, and their lifetimes a median of 0.91 ps. In the best, those are 0.53%, 2.3 km/s and 0.80 ps.", "By frequency, in steps of 20 cm⁻¹ from zero, the shares of the heat are 7, 26, 21, 18, 13, 8 and 4%, with 3% above 140. By branch, counted from the lowest at each wavevector, the first 6 carry 15, 35, 32, 4, 4 and 2%, and the other 18 together 8%.", "These are the 8 modes with the largest shares of the heat on this mesh of 1,458 wavevectors, each with its number of equivalent wavevectors, its frequency, speed and lifetime, and their joint share: branch 3 at q = (1/9, 0, 0), ×4, 30 cm⁻¹, 4.9 km/s, 3.4 ps, 4.6%; branch 2 at q = (1/9, 0, 0), ×4, 18 cm⁻¹, 3.0 km/s, 8.7 ps, 4.3%; branch 3 at q = (0, 0, 1/9), ×2, 22 cm⁻¹, 4.0 km/s, 8.4 ps, 3.1%; branch 3 at q = (1/9, 0, 1/9), ×8, 36 cm⁻¹, 4.5 km/s, 1.4 ps, 2.5%; branch 3 at q = (1/9, 1/9, 0), ×4, 44 cm⁻¹, 5.0 km/s, 2.1 ps, 2.4%; branch 2 at q = (1/9, 0, 1/9), ×8, 22 cm⁻¹, 2.8 km/s, 3.3 ps, 2.3%; branch 3 at q = (2/9, 1/9, 1/9), ×16, 69 cm⁻¹, 4.5 km/s, 0.82 ps, 2.2%; branch 3 at q = (1/9, 1/9, 1/9), ×8, 48 cm⁻¹, 4.7 km/s, 1.0 ps, 1.8%. The modes nearest Γ also stand for the longer waves that the mesh misses, so their shares, and those of the lowest frequencies, depend on the mesh. The four-phonon rates are sampled at random, so the lifetime and share of a mode that is scattered mostly that way can be far off.", "It would be 45% higher without four-phonon scattering, the same with one isotope of each element, and the same by relaxation times. Tunnelling between modes gives 77% of it, or 1.0 W/(m K), which is left out of the shares of the heat above. Our own correction for the longest sound waves, which phono3py's mesh samples poorly, gives 3% of the conductivity. In grains of 100 nm, whose walls scatter every phonon, it is 1.33 W/(m K), or 99% as much. Of the heat in those grains, tunnelling aside, half is carried below 59 cm⁻¹ and nine tenths below 117, and the lowest three branches carry 80%. With the bulk crystal's tunnelling, the conductivity within such a grain is 1.82 W/(m K) along a, 1.82 along b and 0.33 along c. Tunnelling isn't calculated again for the mean values without four-phonon scattering, with one isotope of each element and in grains, but is held at 1.0 W/(m K).", "By the fitted force constants, the lowest optical mode at Γ is 103 cm⁻¹, moving the atoms mostly along c, with 100% of its kinetic energy on N (66% on N2 and 34% on N1); and the lowest mode of the waves that double the cell, at q = (1/2, 1/2, 0), is 75 cm⁻¹, moving the atoms mostly along c, with 74% of its kinetic energy on K and 26% on N (26% on N2).", "At 600 K its phonons are strongly damped. Heat then also shifts their frequencies, which is left out, and can change the value by a third or more. The widths and the four-phonon share may be too high, and the conductivity too low, since the crystal has stiff bonds, with phonons up to 2161 cm⁻¹, and where such bonds swing, as in a molecular ion, this method can overstate four-phonon scattering.", "A separate calculation of its harmonic spectrum, by frozen waves, found no imaginary mode at its own wavevectors."]}, "run_times": {"this_property": ["Drawing of randomly displaced supercells: 1 s on 4 vCPUs (AMD EPYC).", "r²SCAN single point, 92 runs: from 6 s (24 atoms, 2×2×2 k-mesh) to 22 s (40 atoms, 9 k-points) on 4 vCPUs (AMD EPYC), summing to 20 min.", "r²SCAN single point, 2 runs (40 atoms, 12 k-points): 10 to 14 s each on 16 vCPUs (AMD EPYC).", "r²SCAN DFPT permittivity and Born charges with their ground state (8 atoms, 4×4×4 k-mesh, further k-points of its own for the field's response): 7 s on 4 vCPUs (Intel Xeon 6975P-C).", "phono3py and FourPhonon, phonon Boltzmann transport with three-phonon scattering and randomly sampled four-phonon processes, after a fit of force constants to given forces (8 atoms, 1,458 three-phonon q-points): 3.0 min on 16 vCPUs (Intel Xeon).", "Together these used 2.3 vCPU-hours."]}}